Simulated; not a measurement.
{"formula": "CoV(PO4)2", "space_group": "P2_1/m", "property": "refractive index and optical absorption", "method": {"name": "r²SCAN+U by independent particles, moved to HSE06's gap, without excitons, local fields, phonons or spin–orbit coupling", "program": "dft", "known_error": "We have no test on magnets, and in our tests on 54 other crystals with direct gaps over 1.2 eV, it missed the refractive index measured below the gap by 3% on average."}, "notes": ["In a magnet one shift for all transitions is crude, and those within an ion's own shell, which colour many such crystals, are missing.", "HSE06 can hold up moments and open a false gap in a compound that is really a metal, as many with one d electron or a mixed valence are.", "The onsets share the error of HSE06's gap. In our tests on 44 magnetic insulators of 3d metals, HSE06 missed the measured gap, mostly an edge of absorption, by 0.7 eV on average, and was usually too wide.", "Coordinates of k are in the reciprocal axes of the conventional cell.", "The remaining notes are on the crystal's structure and ground state.", "In our tests on oxides, the gap in r²SCAN with a U missed measured ones by 0.5 eV on average, and was about as often too wide as too narrow.", "r²SCAN+U can choose the wrong magnetic order, or give one to a crystal that really has none."], "caution": "The crystal's structure or ground state is in some doubt; see the notes after the results.", "structure": {"cell": {"a": 4.81, "b": 5.842, "c": 9.783, "beta": 91.32}, "sites": [["Co", "2e", 0.0512, 0.25, 0.2701], ["V", "2e", 0.4714, 0.25, 0.7747], ["P", "2e", 0.5853, 0.25, 0.0935], ["P", "2e", 0.8843, 0.25, 0.5987], ["O", "2e", 0.1952, 0.25, 0.6406], ["O", "2e", 0.2766, 0.25, 0.1035], ["O", "2e", 0.6555, 0.25, 0.9361], ["O", "2e", 0.8503, 0.25, 0.4474], ["O", "4f", 0.2712, 0.5496, 0.3279], ["O", "4f", 0.2679, 0.5407, 0.8395]], "relaxed_in": "r²SCAN+U (U = 2.3 eV on Co and 1 eV on V)", "starting_structure": "a calculated one from the Materials Project"}, "values": {"refractive_index_at_long_wavelengths": 1.93, "electronic_permittivity": 3.74, "refractive_index_at_589_nm": 2.04, "refractive_index_at_589_nm_by_polarisation": {"along b": 1.89, "at 28° from a": 1.99, "at 30° from c": 2.21}, "birefringence_at_long_wavelengths": 0.25, "birefringence_at_589_nm": 0.322, "abbe_number": null, "onset_of_direct_absorption_at_1_per_μm_eV": 2.52, "onset_above_band_gap_eV": 0.38, "onset_of_direct_absorption_at_10_per_μm_eV": 3.28, "direct_absorption_at_589_nm_per_μm": 0, "efficiency_of_an_ideal_solar_cell_0.5_μm_thick_by_direct_absorption_percent": 10.7}, "ground_state": {"method": "r²SCAN+U", "program": "dft", "energy_above_hull_meV_per_atom": 48, "magnetic_order": "antiferromagnetic", "kind_of_order_is_decided_in_this_method": false}, "notes_on_the_results": {"notes": ["Every transition is moved up by 1.10 eV, which makes the least direct gap 2.36 eV, as in HSE06. The band gap in HSE06 is 2.14 eV, and without phonons nothing is absorbed between the two.", "The transition across r²SCAN+U's least direct gap, at a point near k = (0.17, 0.5, −0.5), is forbidden or nearly so: its Kane energy 2|p|²/m is under 0.01 eV. No transition at that point up to 3.0 eV higher has a mean Kane energy of 1 eV.", "Some polarisation reaches 1 per μm at 2.39 eV, and at 2.77 eV all of them do, a spread of 0.39 eV. The first polarisation lies along b and the last at 5° from c, 90° apart. In between, the strongest absorption falls back to 0.82 per μm, at 2.45 eV.", "Up to 9 eV, the mean ε₂, smoothed by 0.1 eV, has peaks of 1.9 at 4.3 eV, 2.4 at 5.2 eV, 2.1 at 6.3 eV and 2.3 at 7.6 eV.", "The mean index rises by 0.1291 from 656 to 486 nm, for an Abbe number of 8.0, which doesn't count, since the crystal absorbs at or near those wavelengths.", "Sunlight (AM1.5G) offers 11.6 mA/cm² above the band gap of 2.14 eV, of which a film 500 nm thick on a mirror, with no reflection at its front, absorbs 6.3 by direct transitions. With only the radiative loss of a perfect absorber with that gap, a film's efficiency would be 10.7%.", "The remaining notes are on the crystal's structure and ground state.", "The magnetic order is undecided, since the lowest states are too close to rank with confidence.", "The gap depends on the order: in r²SCAN+U and on the same k-points, another state, with a net moment of 2.0 μB per formula unit, has a gap that is 0.11 eV narrower."]}, "run_times": {"this_property": ["HSE06 single point with band energies (24 atoms, 30 k-points, bands at 7 k-points, spin-polarised): 88 s on 16 vCPUs (AMD EPYC).", "r²SCAN+U single point with independent-particle optics (24 atoms, 144 k-points, 72-point k-mesh for the optics, 172 bands, k·p interpolation between the k-points, spin-polarised): 97 s on 16 vCPUs (AMD EPYC).", "r²SCAN+U single point with independent-particle optics (24 atoms, 144 k-points, 1 k-point for the optics, 50 empty bands, spin-polarised): 65 s on 16 vCPUs (AMD EPYC).", "Together these used 67 vCPU-minutes."]}}